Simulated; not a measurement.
{"formula": "Y10Ge3Si3", "space_group": "P-62m", "property": "Bader charges", "method": {"name": "r²SCAN, with Bader's analysis of an all-electron density by linearised augmented plane waves (LAPW), on the structure that was relaxed by PAW", "program": "The DFT code, after a first analysis in the DFT code", "known_error": "LAPW is used since a first analysis by PAW showed a very flat density between the atoms. There a small change of the density can create, remove or multiply the electrons outside the atoms, and the DFT code warns that even a small error or strain can change an atom's charge by over 1 e. We give no figure for LAPW's own error, and these values are for one functional, one volume and one k-mesh, and for its default basis. A larger basis can still change or remove a faint maximum."}, "notes": ["Sites are numbered by element in the order of the structure's list, and are given only where an element's atoms differ by 0.05 e or more.", "A Bader charge is not an oxidation state: in a salt it's usually smaller, and in an alloy it also counts how the atoms share the space.", "Our own script averages the atoms' charges, and gives any maximum of the density on a bond between two like atoms of a non-metal or metalloid to those atoms.", "Electrons between the atoms, as in an electride, count as an atom's unless the density has a maximum there."], "values": {"mean_charges_e": {"Y": 1.44, "Ge": -2.26, "Si": -2.32}, "charges_of_unlike_sites_e": {"Y1": 1.4, "Y2": 1.41, "Y3": 1.51}, "mean_basin_volumes_Å3": {"Y": 18.4, "Ge": 34.6, "Si": 34.7}, "electrons_outside_the_atoms_per_formula_unit": 0.7}, "structure": {"cell": {"a": 8.475, "c": 6.421}, "sites": [["Y", "3f", 0.2433, 0, 0], ["Y", "3g", 0.7569, 0, 0.5], ["Y", "4h", "1/3", "2/3", 0.2523], ["Ge", "3f", 0.6064, 0, 0], ["Si", "3g", 0.3934, 0, 0.5]], "relaxed_in": "r²SCAN", "starting_structure": "a calculated one from the Materials Project"}, "ground_state": {"method": "r²SCAN", "program": "dft", "energy_above_hull_meV_per_atom": 0, "magnetic_order": "none"}, "notes_on_the_results": {"notes": ["The density has maxima away from the nuclei, whose 0.70 electrons per formula unit belong to no atom.", "Those maxima are faint: on the way to a nearby nucleus the density falls by at most 0.36%. The charges of a formula unit's atoms add up to the electrons outside the atoms, and so depend on them too.", "Without the faint maxima, the charge of one of Y's sites would be about 0.13 e lower, by a rough estimate that shares each maximum equally among its nearest atoms.", "No other run in this record confirms LAPW's figures."]}, "run_times": {"this_property": ["r²SCAN single point with Bader charges (16 atoms, 288 k-points): 56 s on 4 vCPUs (AMD EPYC).", "r²SCAN all-electron LAPW single point with Bader charges (16 atoms, 288 k-points): 5.9 min on 4 vCPUs (Intel Xeon).", "Together these used 27 vCPU-minutes."]}}